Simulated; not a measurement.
{"formula": "Mg3MnCl8", "space_group": "R-3m", "property": "relaxed structure and formation energy", "method": {"name": "r²SCAN+U+rVV10 (U = 1.7 eV on Mn)", "program": "dft", "known_error": "On oxides and halides with a U in our tests, it missed measured formation enthalpies by 0.03 eV per atom and volumes by 2% on average. Its competing phases and elements may have used any of our builds. Put on one zero, their energies agreed within 0.13 meV per atom in nine of ten, but about one magnetic run in fifty ended in another state."}, "notes": ["A learned potential took the relaxation's first steps, and DFT finished it. No distortion of lower symmetry was looked for, except any that an order of spins or orbitals brings, so the crystal may be unstable against one.", "The hull is built from a list of measured and predicted phases of these elements, in the same method. Most of those were relaxed by a learned potential and then loosely by DFT, which in a few left the potential's cell as it was.", "The energies of the metals with a U, and of O₂, F₂ and Cl₂, each have a shift that is fitted to measured formation enthalpies.", "A label such as Cl1 counts that element's sites, in the structure's order.", "The formation energy is relative to hcp Mg, Mn's fitted energy and Cl₂'s fitted energy.", "Its gap is called direct or indirect in the zone of the magnetic cell, which is twice as large as the crystal's primitive cell and folds its bands.", "In our tests on five chlorides and bromides, the gap in r²SCAN with a U was up to 1.5 eV too narrow.", "r²SCAN+U+rVV10 can choose the wrong magnetic order, or give one to a crystal that really has none."], "values": {"formation_energy_eV_per_atom": -2.024, "energy_above_hull_meV_per_atom": 1, "band_gap_eV": 4.52, "gap_is_direct": true, "least_direct_gap_eV": 4.52, "density_g_per_cm3": 2.55, "volume_Å3_per_atom": 22.32, "magnetic_order": "antiferromagnetic", "kind_of_order_is_decided_in_this_method": true, "net_moment_μB_per_formula_unit": 0.0, "dimensions_of_bonding": 2, "is_polar": false, "nearest_neighbours_Å": {"Mg–Cl": 2.5, "Mn–Cl": 2.54}, "neighbours": {"Mg": "6 Cl (4 at 2.50 and 2 at 2.51 Å) [MgCl₆ octahedron, angles 87 to 93°]", "Mn": "6 Cl at 2.54 Å [MnCl₆ octahedron, angles 87 to 93°]", "Cl1": "3 Mg at 2.51 Å", "Cl2": "2 Mg at 2.50 Å and 1 Mn at 2.54 Å"}, "shortest_distances_of_other_pairs_Å": {"Mg–Mg": 3.64, "Mg–Mn": 3.64}, "lowest_mixture_of_other_formulas": [{"formula": "MgCl2", "space_group": "R-3m", "share_of_atoms": 0.75, "formation_energy_eV_per_atom": -2.155, "structure_is_from": "the Materials Project"}, {"formula": "MnCl2", "space_group": "R-3m", "share_of_atoms": 0.25, "formation_energy_eV_per_atom": -1.635, "structure_is_from": "the Materials Project"}], "energy_above_that_mixture_meV_per_atom": 1}, "structure": {"cell": {"a": 7.281, "c": 17.5}, "sites": [["Mg", "9d", 0.5, 0, 0.5], ["Mn", "3b", 0, 0, 0.5], ["Cl", "6c", 0, 0, 0.2448], ["Cl", "18h", 0.1645, 0.8355, 0.088]], "relaxed_in": "r²SCAN+U+rVV10 (U = 1.7 eV on Mn)", "before_relaxation": {"source": "a calculated one from the Alexandria database", "space_group": "C2/m", "cell": {"a": 12.749, "b": 7.357, "c": 7.861, "beta": 123.4}, "sites": [["Mg", "2a", 0, 0, 0], ["Mg", "4e", 0.25, 0.25, 0], ["Mn", "2b", 0, 0.5, 0], ["Cl", "4i", 0.2375, 0, 0.209], ["Cl", "4i", 0.2605, 0, 0.7896], ["Cl", "8j", 0.0126, 0.2484, 0.7898]]}}, "notes_on_the_results": {"notes": ["The crystal's relaxation began in space group C2/m with 12 atoms in the primitive cell, and ended within 0.03 Å of the higher symmetry of space group R-3m.", "Through its 6 Cl, Mg shares edges with 4 Mg and 2 Mn. Through its 6 Cl, Mn shares edges with 6 Mg.", "The strongest bonds, judged by their lengths, form layers, and the shortest contact between those is Cl–Cl at 3.71 Å.", "No other structure of this formula was found to lie lower.", "The spins lie 7.2 Å or more apart and hardly couple, so they would be paramagnetic at all but the lowest temperatures.", "Occupations of the d shells' natural orbitals, out of 1 for each spin, with U = 1.7 eV on Mn: Mn, majority 1.00 × 5 and minority 0.10 × 2, 0.02 × 3."]}, "run_times": {"relaxation_and_ground_state": ["The learned potential PET-OMat, first guess at the structure, which DFT may not use (12 atoms): 7 s on 4 vCPUs (AMD EPYC).", "r²SCAN+U+rVV10 single point, 5 runs (spin-polarised): from 7 s (12 atoms, 30 k-points, light settings) to 14 s (12 atoms, 36 k-points) on 4 vCPUs (AMD EPYC), summing to 50 s.", "r²SCAN+U+rVV10 single point, 7 runs (spin-polarised, light settings): from 4 s to 20 s (both of those: 24 atoms, 15 k-points) on 16 vCPUs, summing to 70 s.", "r²SCAN+U+rVV10 relaxation, 6 runs (spin-polarised): from 9 s (12 atoms, 48 k-points, 2 steps) to 17 s (12 atoms, 36 k-points, 8 steps) on 16 vCPUs (AMD EPYC), summing to 85 s.", "r²SCAN+U+rVV10 single point with band energies, 2 runs (24 atoms, 72 k-points, spin-polarised): 17 s (bands at 20 k-points) and 34 s (bands at 54 k-points) on 16 vCPUs (AMD EPYC).", "Together these used 59 vCPU-minutes."]}}